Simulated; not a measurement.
{"formula": "Cs2ZnSn3Se8", "space_group": "P2_12_12_1", "property": "relaxed structure and ground state", "method": {"name": "r²SCANh", "program": "dft", "in_general": "The crystal is relaxed with density functional theory in a plane-wave PAW code, using r²SCANh, a hybrid of r²SCAN with a tenth of exact exchange, with spin. DFT starts from a learned potential's guess (PET-MAD or PET-OMat) where that lies near the starting structure, and from the starting structure too where the guess goes far. A few collinear magnetic orders are tried wherever a moment survives, and the relaxation keeps the starting symmetry unless such an order lowers it. All this is at 0 K, for perfectly ordered crystals, without zero-point energy, spin–orbit coupling, a Hubbard U or long-range dispersion forces. Here r²SCAN relaxes each crystal first and searches its magnetic orders. r²SCANh then relaxes it again on a coarser k-mesh, and its energy is corrected to the usual mesh by the change that r²SCAN shows between the two. That leaves an error of about 2 meV per atom in an insulator, and up to 20 in a metal. Where both functionals give a crystal no moments and a gap of over 0.15 eV, and r²SCAN shows that the coarser mesh displaces its structure, that is corrected in the same way."}, "values": {"volume_Å3_per_atom": 34.27, "density_g_per_cm3": 4.56, "formation_energy_eV_per_atom": -0.834, "band_gap_eV": 2.27, "least_direct_gap_eV": 2.27, "magnetic_order": "none"}, "structure": {"cell": {"a": 7.901, "b": 13.079, "c": 18.573}, "sites": [["Cs", "4a", 0.2195, 0.1915, 0.1573], ["Cs", "4a", 0.2503, 0.1297, 0.5536], ["Zn", "4a", 0.0144, 1.0027, 0.3469], ["Sn", "4a", 0.0049, 0.4858, 0.6501], ["Sn", "4a", 0.2238, 0.4356, 0.9853], ["Sn", "4a", 0.24, 0.4503, 0.3191], ["Se", "4a", 0.0048, 0.1125, 0.9569], ["Se", "4a", 0.0062, 0.1127, 0.7434], ["Se", "4a", 0.0326, 0.8989, 0.2352], ["Se", "4a", 0.0372, 0.8845, 0.4508], ["Se", "4a", 0.2312, 0.6188, 0.1537], ["Se", "4a", 0.2311, 0.3618, 0.8573], ["Se", "4a", 0.2387, 0.6242, 0.9476], ["Se", "4a", 0.2506, 0.1272, 0.3514]], "relaxed_in": "r²SCANh", "starting_structure": "a measured one from the Crystallography Open Database", "before_relaxation": {"space_group": "P2_12_12_1", "cell": {"a": 7.815, "b": 12.653, "c": 18.375}, "sites": [["Cs", "4a", 0.2308, 0.1818, 0.1561], ["Cs", "4a", 0.2489, 0.1285, 0.5534], ["Zn", "4a", 0.015, 0.9987, 0.3469], ["Sn", "4a", 0.0018, 0.4866, 0.6508], ["Sn", "4a", 0.2285, 0.4298, 0.9851], ["Sn", "4a", 0.2385, 0.4483, 0.3186], ["Se", "4a", 0.0099, 0.1189, 0.9552], ["Se", "4a", 0.0125, 0.1146, 0.7405], ["Se", "4a", 0.0327, 0.8893, 0.2356], ["Se", "4a", 0.0377, 0.8777, 0.4527], ["Se", "4a", 0.2321, 0.62, 0.1561], ["Se", "4a", 0.2399, 0.357, 0.8555], ["Se", "4a", 0.2422, 0.6245, 0.9492], ["Se", "4a", 0.2482, 0.1313, 0.3517]]}}, "measured": ["Measured at an unlisted temperature: a = 7.815 Å, b = 12.653 Å and c = 18.375 Å (Morris et al., Chemistry of Materials, 2013; COD 4001812). The relaxed volume is 5.6% larger. In the measured cell, the relaxed fractional coordinates put every atom within 0.16 Å of its measured place. One Cs atom's nearest Cs in the measured crystal lies at 4.36 Å, and in the relaxed one those two lie 4.63 Å apart. Either the calculation or the measurement may be at fault, since published coordinates are often much less sure than the cell."], "notes_on_the_results": {"notes": ["Relaxed Cs₂ZnSn₃Se₈: space group P2_12_12_1, 56 atoms in the primitive cell, 34.27 Å³ per atom, 4.56 g/cm³", "Neighbours: Cs1 has 10 Se at 3.71 to 4.40 Å [1 more Se at 4.80 Å]. Cs2 has 9 Se at 3.76 to 4.12 Å. Zn has 4 Se (1 at 2.46 and 3 at 2.48 Å) [ZnSe₄ tetrahedron, angles 101 to 116°]. Sn1, Sn2 and Sn3 have 4 Se at 2.47 to 2.59 Å [SnSe₄ tetrahedron, angles 96 to 117°]. Se1 and Se7 have 2 Sn at 2.55 to 2.59 Å (84 to 98° apart) and 3 Cs at 3.77 to 4.22 Å. Se2 and Se6 have 2 Sn at 2.54 to 2.58 Å (84 to 96° apart) and 2 Cs at 3.89 to 4.11 Å. Se3 and Se4 have 1 Sn at 2.47 Å, 1 Zn at 2.48 Å (Sn–Se–Zn 98°) and 3 Cs at 3.80 to 4.40 Å. Se5 has 1 Zn at 2.46 Å, 1 Sn at 2.50 Å (Zn–Se–Sn 109°) and 1 Cs at 3.78 Å. Se8 has 1 Zn at 2.48 Å, 1 Sn at 2.50 Å (Zn–Se–Sn 102°) and 2 Cs at 3.71 and 3.76 Å. The shortest Sn–Sn distance is 3.44 Å and Zn–Sn 3.74 Å.", "DFT ends in this structure both from the starting structure and from a learned potential's guess. Those two relaxations were in r²SCAN, from whose result r²SCANh went on.", "Formation energy: −0.834 eV per atom, from bcc Cs (space group Im-3m), hcp Zn (space group P6_3/mmc), grey Sn (space group Fd-3m) and trigonal Se (space group P3_121).", "Magnetism: no moments.", "r²SCAN had relaxed the crystal to 34.32 Å³ per atom.", "Band gap (r²SCANh): 2.27 eV, direct, at Γ. On this structure r²SCAN's gap is 1.73 eV, and direct."]}, "run_times": {"this_calculation": ["The learned potential PET-MAD, first guess at the structure, which DFT may not use (56 atoms): 26 s on 4 vCPUs (AMD EPYC).", "r²SCAN single point, 5 runs (56 atoms): from 41 s (6 k-points, spin-polarised) to 70 s (24 k-points) on 16 vCPUs, summing to 4.9 min.", "r²SCAN single point, 2 runs (56 atoms, 2 k-points): 32 s each on 4 vCPUs (Intel Xeon).", "r²SCAN relaxation, 4 runs (56 atoms): from 28 s (2 k-points, 6 steps) to 2.6 min (24 k-points, 7 steps) on 16 vCPUs, summing to 4.9 min.", "r²SCANh relaxation (56 atoms, 2 k-points, 7 steps): 3.2 min on 32 vCPUs (AMD EPYC).", "r²SCANh single point (56 atoms, 2 k-points): 44 s on 32 vCPUs (AMD EPYC).", "r²SCAN single point with band energies, 2 runs (56 atoms, 6 k-points): 71 s (bands at 15 k-points) and 93 s (bands at 27 k-points) on 16 vCPUs (AMD EPYC).", "r²SCANh single point with band energies (56 atoms, 4 k-points, bands at 2 k-points): 4.3 min on 32 vCPUs (AMD EPYC).", "Together these used 7.8 vCPU-hours."]}}